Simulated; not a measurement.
{"formula": "ScRuRhAl", "space_group": "Pmmm", "property": "plasma frequency and Fermi velocity", "method": {"name": "r²SCAN", "program": "The DFT code and BoltzTraP2 26.3.1", "known_error": "In our tests on 28 metals, its plasma frequencies missed the measured ones by 13% in the median and were mostly too high, most of all in the magnets Fe and FeSn, at 1.7 and 2.6 times the measured."}, "notes": ["BoltzTraP2 interpolated the bands from 540 irreducible k-points. The sums over the Fermi surface are at 300 K, without spin–orbit coupling. The plasma frequency is Drude's, unscreened. All electrons are taken to have one mean free path λ, which isn't calculated. Correlations that make electrons heavier are left out."], "values": {"plasma_frequency_eV": 5.37, "rms_fermi_velocity_1e5_m_per_s": 6.55, "resistivity_times_mean_free_path_1e-16_ohm_m2": 11.6, "lowest_plasma_frequency_eV": 5.15, "highest_plasma_frequency_eV": 5.47, "resistivity_times_mean_free_path_along_best_axis_1e-16_ohm_m2": 10.5, "resistivity_times_mean_free_path_along_worst_axis_1e-16_ohm_m2": 12.9}, "structure": {"cell": {"a": 3.138, "b": 4.332, "c": 4.333}, "sites": [["Sc", "1a", 0, 0, 0], ["Ru", "1d", 0.5, 0, 0.5], ["Rh", "1f", 0.5, 0.5, 0], ["Al", "1g", 0, 0.5, 0.5]], "relaxed_in": "r²SCAN", "starting_structure": "a calculated one from the Alexandria database"}, "ground_state": {"method": "r²SCAN", "program": "dft", "energy_above_hull_meV_per_atom": 12, "magnetic_order": "none"}, "notes_on_the_results": {"notes": ["The plasma frequency is 5.47 eV along a, 5.47 along b and 5.15 along c, with a root mean square of 5.37. On their own k-mesh, these sums have 0.38 states per eV and atom at the Fermi level.", "The resistivity times λ is 10.5 × 10⁻¹⁶ Ω m² along a, 11.6 along b and 12.9 along c, with a harmonic mean of 11.6."]}, "run_times": {"this_property": ["r²SCAN single point with band energies, 3 runs (4 atoms, 756 k-points): from 8 s (bands at 216 k-points) to 14 s (bands at 540 k-points) on 4 vCPUs (AMD EPYC), summing to 34 s.", "BoltzTraP2, band interpolation and Boltzmann transport, 2 runs (4 atoms, 4 bands): 7 s (216 irreducible k-points) and 8 s (540 irreducible k-points) on 4 vCPUs (AMD EPYC).", "Together these used 3.3 vCPU-minutes."]}}